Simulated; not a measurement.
{"series": "recombinative desorption, as the site changes (reaction: H* + H* → H₂(g); crystal: Si; face: (001)-2×1 with rebonded SB steps; cover of the other sites: H)", "what_changes": "the site", "about": "These values are gathered from the members' own records, and the series may have further members that aren't given here. A pair of members is compared in the methods that have both. The methods disagree on it if two put it in opposite orders, each by more than any stated margin, and it's otherwise too close to tell if one is within that margin. Signs are counted likewise. A percentage is null where the mean size is within the margin. Agreement between methods doesn't show that they're right.", "quantities": [{"quantity": "the barrier from the lowest earlier minimum on the surface to the saddle, in eV", "methods_and_checks": [{"for": ["at the two atoms of the upper terrace's last dimer (Si–H and Si–H)"], "about": "Plane-wave PAW DFT on slabs in the DFT code, with no zero-point terms. A learned potential proposed the structures, r²SCAN+rVV10 converged them, and any other method is a single point on those. This sort of step missed our check against measurements. Against 6 measured barriers to the desorption of H₂ from Si, Ge and diamond, and of HCl and HBr from Ge, with zero-point terms added and the lowest of our mechanisms for each, r²SCAN+rVV10 was off by 0.33 eV on average (15% of their mean size), and too high in 4. On the same structures the error was 0.34 eV (15%) in HSE06-D3(BJ), 0.43 eV (19%) in rev-vdW-DF2, 0.49 eV (21%) in RPBE. Of 8 differences over 0.3 eV between those cases, r²SCAN+rVV10 had the right sign in 8, and was off by 0.63 eV (39%) on average. Most of the references rest on desorption peaks with an assumed prefactor, and are uncertain by about 15%. The largest misses, on diamond, are each for one mechanism. RPBE has no dispersion term, so can put a state that dispersion binds, as it does a large adsorbed molecule, far too high. The methods' agreement is therefore also counted without it. A value “on a cluster” is a hybrid's on the slab, corrected to the named method on a cluster that is cut from it, and so isn't independent of that hybrid's."}, {"for": ["at two neighbouring rebonded atoms at a step's foot (Si–H and Si–H)"], "about": "Plane-wave PAW DFT on slabs in the DFT code, with no zero-point terms. A learned potential proposed the structures, r²SCAN+rVV10 converged them, and any other method is a single point on those. This sort of step missed our check against measurements. Against 6 measured barriers to the desorption of H₂ from Si, Ge and diamond, and of HCl and HBr from Ge, with zero-point terms added and the lowest of our mechanisms for each, r²SCAN+rVV10 was off by 0.33 eV on average (15% of their mean size), and too high in 4. On the same structures the error was 0.34 eV (15%) in HSE06-D3(BJ), 0.43 eV (19%) in rev-vdW-DF2, 0.49 eV (21%) in RPBE. Of 8 differences over 0.3 eV between those cases, r²SCAN+rVV10 had the right sign in 8, and was off by 0.63 eV (39%) on average. Most of the references rest on desorption peaks with an assumed prefactor, and are uncertain by about 15%. The largest misses, on diamond, are each for one mechanism. RPBE has no dispersion term, so can put a state that dispersion binds, as it does a large adsorbed molecule, far too high. The methods' agreement is therefore also counted without it."}], "members": [{"member": "at the two atoms of the upper terrace's last dimer (Si–H and Si–H)", "note": "Its own record lists a doubt. In one of its states a bare dimer is flat, and the methods disagree on what that costs.", "r²SCAN+rVV10": 2.61, "CCSD(T) on a cluster": 2.81, "HSE06-D3(BJ)": 2.58, "rev-vdW-DF2": 2.42, "RPBE": 2.44, "ωB97M-V on a cluster": 2.8}, {"member": "at two neighbouring rebonded atoms at a step's foot (Si–H and Si–H)", "r²SCAN+rVV10": 2.35, "HSE06-D3(BJ)": 2.31, "rev-vdW-DF2": 2.1, "RPBE": 2.14, "ωB97M-V": 2.82}], "agreement": {"margin": 0.03, "all methods but CCSD(T) on a cluster and RPBE and ωB97M-V on a cluster": {"on_each_member's_sign": {"agree": 2, "disagree": 0}, "on_each_pair's_order": {"agree": 1, "disagree": 0}}, "all methods": {"on_each_member's_sign": {"agree": 2, "disagree": 0}, "on_each_pair's_order": {"agree": 1, "disagree": 0}}, "HSE06-D3(BJ) against r²SCAN+rVV10": {"on_each_member's_sign": {"agree": 2, "disagree": 0}, "on_each_pair's_order": {"agree": 1, "disagree": 0}, "mean_difference": -0.035, "mean_absolute_difference_as_percent_of_the_mean_size": 1.4, "mean_absolute_difference_in_changes_between_members_as_percent_of_their_mean_size": 3.8}, "rev-vdW-DF2 against r²SCAN+rVV10": {"on_each_member's_sign": {"agree": 2, "disagree": 0}, "on_each_pair's_order": {"agree": 1, "disagree": 0}, "mean_difference": -0.22, "mean_absolute_difference_as_percent_of_the_mean_size": 8.9, "mean_absolute_difference_in_changes_between_members_as_percent_of_their_mean_size": 23.1}, "RPBE against r²SCAN+rVV10": {"on_each_member's_sign": {"agree": 2, "disagree": 0}, "on_each_pair's_order": {"agree": 1, "disagree": 0}, "mean_difference": -0.19, "mean_absolute_difference_as_percent_of_the_mean_size": 7.7, "mean_absolute_difference_in_changes_between_members_as_percent_of_their_mean_size": 15.4}}}, {"quantity": "the largest rise on the whole way from the reactants to the products, any desorption included, in eV", "methods_and_checks": [{"for": ["at the two atoms of the upper terrace's last dimer (Si–H and Si–H)"], "about": "Plane-wave PAW DFT on slabs in the DFT code, with no zero-point terms. A learned potential proposed the structures, r²SCAN+rVV10 converged them, and any other method is a single point on those. This sort of step missed our check against measurements. Against 6 measured barriers to the desorption of H₂ from Si, Ge and diamond, and of HCl and HBr from Ge, with zero-point terms added and the lowest of our mechanisms for each, r²SCAN+rVV10 was off by 0.33 eV on average (15% of their mean size), and too high in 4. On the same structures the error was 0.34 eV (15%) in HSE06-D3(BJ), 0.43 eV (19%) in rev-vdW-DF2, 0.49 eV (21%) in RPBE. Of 8 differences over 0.3 eV between those cases, r²SCAN+rVV10 had the right sign in 8, and was off by 0.63 eV (39%) on average. Most of the references rest on desorption peaks with an assumed prefactor, and are uncertain by about 15%. The largest misses, on diamond, are each for one mechanism. RPBE has no dispersion term, so can put a state that dispersion binds, as it does a large adsorbed molecule, far too high. The methods' agreement is therefore also counted without it. A value “on a cluster” is a hybrid's on the slab, corrected to the named method on a cluster that is cut from it, and so isn't independent of that hybrid's."}, {"for": ["at two neighbouring rebonded atoms at a step's foot (Si–H and Si–H)"], "about": "Plane-wave PAW DFT on slabs in the DFT code, with no zero-point terms. A learned potential proposed the structures, r²SCAN+rVV10 converged them, and any other method is a single point on those. This sort of step missed our check against measurements. Against 6 measured barriers to the desorption of H₂ from Si, Ge and diamond, and of HCl and HBr from Ge, with zero-point terms added and the lowest of our mechanisms for each, r²SCAN+rVV10 was off by 0.33 eV on average (15% of their mean size), and too high in 4. On the same structures the error was 0.34 eV (15%) in HSE06-D3(BJ), 0.43 eV (19%) in rev-vdW-DF2, 0.49 eV (21%) in RPBE. Of 8 differences over 0.3 eV between those cases, r²SCAN+rVV10 had the right sign in 8, and was off by 0.63 eV (39%) on average. Most of the references rest on desorption peaks with an assumed prefactor, and are uncertain by about 15%. The largest misses, on diamond, are each for one mechanism. RPBE has no dispersion term, so can put a state that dispersion binds, as it does a large adsorbed molecule, far too high. The methods' agreement is therefore also counted without it."}], "members": [{"member": "at the two atoms of the upper terrace's last dimer (Si–H and Si–H)", "note": "Its own record lists a doubt. In one of its states a bare dimer is flat, and the methods disagree on what that costs.", "r²SCAN+rVV10": 2.61, "CCSD(T) on a cluster": 2.81, "HSE06-D3(BJ)": 2.58, "rev-vdW-DF2": 2.42, "RPBE": 2.44, "ωB97M-V on a cluster": 2.8}, {"member": "at two neighbouring rebonded atoms at a step's foot (Si–H and Si–H)", "r²SCAN+rVV10": 2.35, "HSE06-D3(BJ)": 2.35, "rev-vdW-DF2": 2.26, "RPBE": 2.14, "ωB97M-V": 2.82}], "agreement": {"margin": 0.03, "all methods but CCSD(T) on a cluster and RPBE and ωB97M-V on a cluster": {"on_each_member's_sign": {"agree": 2, "disagree": 0}, "on_each_pair's_order": {"agree": 1, "disagree": 0}}, "all methods": {"on_each_member's_sign": {"agree": 2, "disagree": 0}, "on_each_pair's_order": {"agree": 1, "disagree": 0}}, "HSE06-D3(BJ) against r²SCAN+rVV10": {"on_each_member's_sign": {"agree": 2, "disagree": 0}, "on_each_pair's_order": {"agree": 1, "disagree": 0}, "mean_difference": -0.015, "mean_absolute_difference_as_percent_of_the_mean_size": 0.6, "mean_absolute_difference_in_changes_between_members_as_percent_of_their_mean_size": 11.5}, "rev-vdW-DF2 against r²SCAN+rVV10": {"on_each_member's_sign": {"agree": 2, "disagree": 0}, "on_each_pair's_order": {"agree": 1, "disagree": 0}, "mean_difference": -0.14, "mean_absolute_difference_as_percent_of_the_mean_size": 5.6, "mean_absolute_difference_in_changes_between_members_as_percent_of_their_mean_size": 38.5}, "RPBE against r²SCAN+rVV10": {"on_each_member's_sign": {"agree": 2, "disagree": 0}, "on_each_pair's_order": {"agree": 1, "disagree": 0}, "mean_difference": -0.19, "mean_absolute_difference_as_percent_of_the_mean_size": 7.7, "mean_absolute_difference_in_changes_between_members_as_percent_of_their_mean_size": 15.4}}}, {"quantity": "the reaction energy, in eV", "methods_and_checks": [{"for": ["at the two atoms of the upper terrace's last dimer (Si–H and Si–H)"], "about": "Plane-wave PAW DFT on slabs in the DFT code, with no zero-point terms. A learned potential proposed the structures, r²SCAN+rVV10 converged them, and any other method is a single point on those. This sort of step missed our check against measurements. Against 6 measured barriers to the desorption of H₂ from Si, Ge and diamond, and of HCl and HBr from Ge, with zero-point terms added and the lowest of our mechanisms for each, r²SCAN+rVV10 was off by 0.33 eV on average (15% of their mean size), and too high in 4. On the same structures the error was 0.34 eV (15%) in HSE06-D3(BJ), 0.43 eV (19%) in rev-vdW-DF2, 0.49 eV (21%) in RPBE. Of 8 differences over 0.3 eV between those cases, r²SCAN+rVV10 had the right sign in 8, and was off by 0.63 eV (39%) on average. Most of the references rest on desorption peaks with an assumed prefactor, and are uncertain by about 15%. The largest misses, on diamond, are each for one mechanism. RPBE has no dispersion term, so can put a state that dispersion binds, as it does a large adsorbed molecule, far too high. The methods' agreement is therefore also counted without it. A value “on a cluster” is a hybrid's on the slab, corrected to the named method on a cluster that is cut from it, and so isn't independent of that hybrid's."}, {"for": ["at two neighbouring rebonded atoms at a step's foot (Si–H and Si–H)"], "about": "Plane-wave PAW DFT on slabs in the DFT code, with no zero-point terms. A learned potential proposed the structures, r²SCAN+rVV10 converged them, and any other method is a single point on those. This sort of step missed our check against measurements. Against 6 measured barriers to the desorption of H₂ from Si, Ge and diamond, and of HCl and HBr from Ge, with zero-point terms added and the lowest of our mechanisms for each, r²SCAN+rVV10 was off by 0.33 eV on average (15% of their mean size), and too high in 4. On the same structures the error was 0.34 eV (15%) in HSE06-D3(BJ), 0.43 eV (19%) in rev-vdW-DF2, 0.49 eV (21%) in RPBE. Of 8 differences over 0.3 eV between those cases, r²SCAN+rVV10 had the right sign in 8, and was off by 0.63 eV (39%) on average. Most of the references rest on desorption peaks with an assumed prefactor, and are uncertain by about 15%. The largest misses, on diamond, are each for one mechanism. RPBE has no dispersion term, so can put a state that dispersion binds, as it does a large adsorbed molecule, far too high. The methods' agreement is therefore also counted without it."}], "members": [{"member": "at the two atoms of the upper terrace's last dimer (Si–H and Si–H)", "note": "Its own record lists a doubt. In one of its states a bare dimer is flat, and the methods disagree on what that costs.", "r²SCAN+rVV10": 2.09, "HSE06-D3(BJ)": 2.09, "rev-vdW-DF2": 1.89, "RPBE": 1.83}, {"member": "at two neighbouring rebonded atoms at a step's foot (Si–H and Si–H)", "r²SCAN+rVV10": 2.33, "HSE06-D3(BJ)": 2.35, "rev-vdW-DF2": 2.26, "RPBE": 2.11, "ωB97M-V": 2.73}], "agreement": {"margin": 0.03, "all methods but RPBE": {"on_each_member's_sign": {"agree": 2, "disagree": 0}, "on_each_pair's_order": {"agree": 1, "disagree": 0}}, "all methods": {"on_each_member's_sign": {"agree": 2, "disagree": 0}, "on_each_pair's_order": {"agree": 1, "disagree": 0}}, "HSE06-D3(BJ) against r²SCAN+rVV10": {"on_each_member's_sign": {"agree": 2, "disagree": 0}, "on_each_pair's_order": {"agree": 1, "disagree": 0}, "mean_difference": 0.01, "mean_absolute_difference_as_percent_of_the_mean_size": 0.5, "mean_absolute_difference_in_changes_between_members_as_percent_of_their_mean_size": 8.3}, "rev-vdW-DF2 against r²SCAN+rVV10": {"on_each_member's_sign": {"agree": 2, "disagree": 0}, "on_each_pair's_order": {"agree": 1, "disagree": 0}, "mean_difference": -0.135, "mean_absolute_difference_as_percent_of_the_mean_size": 6.1, "mean_absolute_difference_in_changes_between_members_as_percent_of_their_mean_size": 54.2}, "RPBE against r²SCAN+rVV10": {"on_each_member's_sign": {"agree": 2, "disagree": 0}, "on_each_pair's_order": {"agree": 1, "disagree": 0}, "mean_difference": -0.24, "mean_absolute_difference_as_percent_of_the_mean_size": 10.9, "mean_absolute_difference_in_changes_between_members_as_percent_of_their_mean_size": 16.7}}}]}